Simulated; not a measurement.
{"formula": "SrCu8As4", "space_group": "I4/m", "property": "optical response and colour of a metal", "method": {"name": "r²SCAN", "program": "dft", "known_error": "In our tests on 21 metals, its reflectance near 633 nm missed the measured one by 4 percentage points in the median, but by 19 to 28 in copper, TiN and AuAl₂, and in an earlier test by 38 in VN."}, "notes": ["The spectrum is that of independent particles, without local fields or spin–orbit coupling. The free electrons' damping isn't calculated, but taken as 0.1 eV. The transitions between bands are smeared by 0.1 eV, and their lifetimes, which would smooth peaks and dips, are left out.", "A reflectance is a flat surface's at normal incidence, and the colour is that of its mirror reflection in daylight. They and ε are means over polarisations. The film is free-standing and has that mean ε, and the sunlight is AM1.5G. The sphere is far smaller than the wavelength, and a value for a range is a mean over photon energy.", "r²SCAN puts the filled d bands of Cu too high, so any transitions from them begin too low, in a true metal by some tenths of an eV.", "The lowest plasmon is taken as the first energy at which ε₁ rises through zero with an ε₂ under 2, or under 5 if that zero is sharp. The strongest peak of energy loss can lie far higher. Over 8 eV ε₁ often grazes zero, so the plasmon can be many eV wide, and another zero could have counted. Its energy hasn't been tested against measurement."], "structure": {"cell": {"a": 10.343, "c": 3.892}, "sites": [["Sr", "2a", 0, 0, 0], ["Cu", "8h", 0.0216, 0.3741, 0], ["Cu", "8h", 0.2104, 0.6761, 0], ["As", "8h", 0.249, 0.4321, 0]], "relaxed_in": "r²SCAN", "starting_structure": "a calculated one, made by putting other elements into a structure from the Materials Project or the Crystallography Open Database and relaxing it with the learned potential PET-OMat"}, "values": {"unscreened_plasma_energy_of_free_electrons_eV": 3.32, "least_unscreened_plasma_energy_over_polarisations_eV": 2.44, "polarisation_of_plasmon_and_onset": "along c", "lowest_plasmon_eV": 15.12, "interband_onset_eV": null, "reflectance_percent": {"450 nm": 44, "550 nm": 46, "633 nm": 42, "650 nm": 42}, "permittivity_at_633_nm": {"ε1": 7.4, "ε2": 14}, "interband_ε2": {"0.5 eV": 41, "0.75 eV": 14, "1 eV": 11, "1.25 eV": 14, "1.5 eV": 15, "2 eV": 13, "3 eV": 13, "5 eV": 6.9}, "colour_CIELAB": {"L*": 73, "a*": -3, "b*": 0, "C*": 3}, "sunlight_absorbed_by_an_opaque_piece_percent": 52, "daylight_through_a_10_nm_film_percent": 28, "width_of_hyperbolic_range_eV": 0.0, "absorption_of_a_small_sphere_in_water_um2_per_um3": {"400 to 700 nm": 14, "700 to 1350 nm": 7.7}, "mean_interband_ε2_from_800_to_2500_nm": 16}, "ground_state": {"method": "r²SCAN", "program": "dft", "energy_above_hull_meV_per_atom": 0, "magnetic_order": "none"}, "notes_on_the_results": {"notes": ["The free electrons' plasma energy is 3.32 eV (2.4 across c and 4.6 along c). The plasmon is given for light polarised along c, where the crystal conducts best. That polarisation's ε₁ first rises through zero at 1.30 eV, but with an ε₂ of 5.2 that is too damped to count as a plasmon. The lowest zero that is sharp, or has little loss, is the plasmon at 15.12 eV.", "Up to 8 eV, the mean ε₂ of the transitions between bands has a local peak of 17 at 2.2 eV. For light polarised along c, the ε₂ of the transitions between bands is already over 1 at 0.3 eV, the lowest energy that is looked at, so no onset is given. A clear window, in which it stays under 1 just above the plasmon, is looked for only where the plasmon lies under 5 eV.", "At 633 nm, depending on the polarisation, it reflects 43% across c and 38% along c, a contrast of 5 points.", "Between 0.5 and 5 eV, a small sphere of it in water absorbs with its most prominent peak at 1.19 eV, where its cross-section for each volume is 11 μm² per μm³ and ε is −3.0 + 5.2i for the polarisation that absorbs most. By 5 eV that cross-section has risen further, to 63. The sphere's plasmon needs ε₁ near −3.5 and a small ε₂.", "From 4.90 eV to 5.53 eV, ε₁ is negative for one polarisation and positive for another, and that is the widest of several such stretches. But to count as hyperbolic it has to be larger in size than ε₂ in both, and no such range is 0.05 eV wide. Within that stretch it comes nearest at 5.44 eV, where ε is 0.30 + 6.4i across c and −0.27 + 6.0i along c."]}, "run_times": {"this_property": ["r²SCAN single point with independent-particle optics (13 atoms, 324 k-points, 162-point k-mesh for the optics, 180 bands, k·p interpolation between the k-points): 98 s on 4 vCPUs (AMD EPYC)."]}}